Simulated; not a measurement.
{"formula": "YRhAl", "space_group": "Pnma", "property": "plasma frequency and Fermi velocity", "method": {"name": "r²SCAN", "program": "The DFT code and BoltzTraP2 26.3.1", "known_error": "In our tests on 28 metals, its plasma frequencies missed the measured ones by 13% in the median and were mostly too high, most of all in the magnets Fe and FeSn, at 1.7 and 2.6 times the measured."}, "notes": ["BoltzTraP2 interpolated the bands from 2720 irreducible k-points. The sums over the Fermi surface are at 300 K, without spin–orbit coupling. The plasma frequency is Drude's, unscreened. All electrons are taken to have one mean free path λ, which isn't calculated. Correlations that make electrons heavier are left out."], "caution": "The crystal's structure or ground state is in some doubt; see the notes after the results.", "structure": {"cell": {"a": 6.853, "b": 4.214, "c": 7.92}, "sites": [["Y", "4c", 0.0353, 0.25, 0.1802], ["Rh", "4c", 0.2675, 0.25, 0.8802], ["Al", "4c", 0.1366, 0.25, 0.5602]], "relaxed_in": "r²SCAN", "starting_structure": "a calculated one from the Alexandria database"}, "values": {"plasma_frequency_eV": 3.62, "rms_fermi_velocity_1e5_m_per_s": 4.03, "resistivity_times_mean_free_path_1e-16_ohm_m2": 16.3, "lowest_plasma_frequency_eV": 2.05, "highest_plasma_frequency_eV": 4.65, "resistivity_times_mean_free_path_along_best_axis_1e-16_ohm_m2": 10.3, "resistivity_times_mean_free_path_along_worst_axis_1e-16_ohm_m2": 48.9}, "ground_state": {"method": "r²SCAN", "program": "dft", "energy_above_hull_meV_per_atom": 0, "magnetic_order": "none"}, "notes_on_the_results": {"notes": ["The plasma frequency is 4.65 eV along b, 3.68 along a and 2.05 along c, with a root mean square of 3.62. On their own k-mesh, these sums have 0.59 states per eV and atom at the Fermi level.", "The resistivity times λ is 10.3 × 10⁻¹⁶ Ω m² along b, 15.0 along a and 48.9 along c, with a harmonic mean of 16.3.", "The remaining notes are on the crystal's structure and ground state.", "Learned potentials relaxed some other structures of this formula and put them higher, and DFT didn't calculate them, so one may still be lower."]}, "run_times": {"this_property": ["r²SCAN single point with band energies, 11 runs (12 atoms, 200 k-points): from 8 s (bands at 69 k-points) to 30 s (bands at 1,050 k-points) on 16 vCPUs (AMD EPYC), summing to 3.1 min.", "BoltzTraP2, band interpolation and Boltzmann transport, 5 runs (12 atoms, 7 bands): from 3 s (69 irreducible k-points) to 41 s (2,720 irreducible k-points) on 4 vCPUs (Intel Xeon), summing to 63 s.", "Together these used 54 vCPU-minutes."]}}